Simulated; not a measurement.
{"formula": "K2GeSe3", "space_group": "P-1", "property": "point defect", "of": {"defect": "Sb on Ge's site"}, "method": {"name": "HSE06 supercell at one k-point, with the atoms held where r²SCAN+rVV10 left them after a search in PBEsol, and corrected for its size", "program": "VASP 6.6.1, with our DFT code for the band gap and the permittivities, and pydefect 0.10.1 for the correction", "known_error": "Twenty donors' levels were 0.13 eV from measured ones on average, but the eight deeper than 0.1 eV were 0.3 off and the worst 1.2."}, "notes": ["Charges from +1 to −1 were calculated, in a supercell of 48 atoms whose images lie 11.6 Å apart. There, at one mean-value k-point, away from Γ, VASP relaxed eleven defect structures with PBEsol, and then, with r²SCAN+rVV10, the best at each charge that the defect held. A relaxation stops, often at its first step in the second functional, once it is predicted to gain under 4 meV more in the first or 8 meV in the second, and that gain is counted. One that runs out of steps may have up to 50 meV left. The size correction (after Kumagai and Oba) uses a static permittivity of 6.7 to 8.1 by axis.", "Only the nearest neighbours are listed, so longer bonds may be left out.", "The remaining notes are on the crystal's structure and ground state.", "The gap in r²SCAN+rVV10 is typically 20 to 30% too narrow, by our tests."], "caution": "Some of these results are doubtful; see the notes after them.", "values": {"host_band_gap_eV": 2.67, "stable_charges": [1, 0, -1], "transition_levels": [{"charges": "+1/0", "above_valence_band_eV": 1.29, "below_conduction_band_eV": 1.37}, {"charges": "0/-1", "above_valence_band_eV": 1.55, "below_conduction_band_eV": 1.11}]}, "structure": {"cell": {"a": 6.811, "b": 7.371, "c": 8.497, "alpha": 74.47, "beta": 72.64, "gamma": 66.77}, "sites": [["K", "2i", 0.1004, 0.2023, 0.1176], ["K", "2i", 0.3563, 0.5368, 0.3146], ["Ge", "2i", 0.3594, 0.0596, 0.6872], ["Se", "2i", 0.1564, 0.3874, 0.716], ["Se", "2i", 0.2761, 0.9552, 0.4705], ["Se", "2i", 0.3708, 0.8132, 0.921]], "relaxed_in": "r²SCAN+rVV10", "starting_structure": "a calculated one from the Materials Project"}, "ground_state": {"method": "r²SCAN+rVV10", "program": "our DFT code", "energy_above_hull_meV_per_atom": 0, "magnetic_order": "none"}, "notes_on_the_results": {"notes": ["VASP then ran HSE06 on three of the defect's structures and on the perfect cell, with the atoms held. Those are the states that were stable in r²SCAN or might become so, and the hybrid hasn't tested any other charge. The valence-band top is the perfect cell's highest level, moved by r²SCAN's step from its k-point to the true top, and the gap of 2.7 eV is HSE06's by our DFT code.", "As the Fermi level rises through the gap, the defect's charge goes from +1 to 0, then −1. (+1/0) lies 1.29 eV above the valence-band top and 1.37 eV below the conduction-band bottom. (0/−1) lies 1.55 eV above the valence-band top and 1.11 eV below the conduction-band bottom.", "Counting from the valence-band top, the study from r²SCAN+rVV10's energies, in the same gap, has (+1/0) at 1.09 eV; (0/−1) at 1.48 eV.", "At a charge of +1, it has 4 Se at 2.43 to 2.56 Å, where Ge had 4 Se at 2.30 to 2.46 Å. At a charge of 0, with one unpaired electron and 89% of the atoms' spin on three Se and one Sb, it has 4 Se at 2.52 to 2.83 Å, where Ge had 4 Se at 2.30 to 2.46 Å, and lies 0.3 Å off the site. At a charge of −1, it has 3 Se at 2.56 to 2.66 Å, where Ge had 4 Se at 2.30 to 2.46 Å (of which 1 Se is now 3.17 Å away), and lies 0.7 Å off the site, and one Se atom has moved 0.8 Å away from the defect's site.", "HSE06 often makes so wide a gap too narrow, by a few tenths of an eV or, in the widest, by over 2 eV, so levels may lie further from one edge or both than is given, and one just inside the true gap may be missed."]}, "run_times": {"this_property": ["Our DFT code, r²SCAN single point, 2 runs (12 atoms): 11 s (36 k-points) and 33 s (120 k-points) on 4 vCPUs (Intel Xeon 6975P-C).", "Our DFT code, r²SCAN single point with band energies, 2 runs (12 atoms): 13 s (60 k-points, bands at 4 k-points) and 25 s (36 k-points, bands at 106 k-points) on 4 vCPUs.", "Our DFT code, r²SCAN single point with band energies, 2 runs (12 atoms, 36 k-points): 9 s (bands at 45 k-points) and 24 s (bands at 53 k-points) on 16 vCPUs (AMD EPYC).", "Our DFT code, HSE06 single point with band energies (12 atoms, 36 k-points, bands at 3 k-points): 1.9 min on 32 vCPUs (AMD EPYC).", "Our DFT code, r²SCAN DFPT Γ-point phonons, permittivity and Born charges with their ground state (12 atoms, 48 k-points, further k-points of its own for the field's response): 46 s on 16 vCPUs (AMD EPYC).", "pydefect, finite-size charge corrections, 12 runs: 2 to 3 s each on 4 vCPUs (AMD EPYC), summing to 29 s.", "Its runs, timed or not, include those on the perfect crystal, and the semilocal search for the defect's structures."]}}